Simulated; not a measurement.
{"material": "amorphous Si₆₆Ca₃₄ oxynitride with 59% N", "nominal_atomic_percent": {"Ca": 14.9, "N": 33.14, "O": 23.03, "Si": 28.92}, "how_its_cells_were_made": "The learned potential PET-MAD-S 1.6 cooled 6 melts of about 103 atoms (starting temperature 3400 to 4400 K) at 75 to 96 K/ps, with its pressure corrected to DFT's, to 45% of their starting temperature, and then to 300 K in a few ps. VASP, in r²SCAN+rVV10 without spin, then relaxed each glass's atoms and volume at 0 K. Springs kept the hot anions from pairing. So fast a quench leaves more disorder than a real glass has, and the composition may really crystallise or unmix.", "cell": "Number 2 of 6. One cell's values scatter about the glass's.", "atoms_in_the_cell": {"Ca": 16, "N": 34, "O": 23, "Si": 29}, "structure": {"method": "A learned potential's quench, last relaxed in r²SCAN+rVV10 by our DFT code.", "cubic_cell_side_angstrom": 10.873, "positions_angstrom": {"Ca": [[0.26, 9.65, 7.02], [8.29, 3.59, 0.92], [9.68, 8.36, 9.41], [2.6, 9.01, 4.47], [4.09, 9.1, 1.23], [2.09, 7.37, 8.28], [6.51, 0.88, 9.07], [8.38, 4.87, 6.35], [1.56, 0.81, 2.15], [7.23, 7.34, 2.25], [3.14, 3.56, 8.36], [10.81, 1.79, 9.52], [7.11, 1.7, 4.7], [3.6, 4.07, 1.45], [3.27, 0.92, 6.6], [8.43, 10.77, 1.55]], "N": [[9.38, 5.98, 8.51], [10.38, 4.11, 10.5], [3.77, 3.39, 6.08], [9.14, 8.63, 2.81], [6.31, 3.94, 4.74], [1.4, 5.45, 1.38], [2.41, 10.62, 0.1], [10.13, 0.99, 7.29], [9.5, 10.48, 5.12], [2.42, 1.35, 8.98], [9.31, 2.87, 5.05], [2.26, 4.36, 3.71], [7.33, 8.99, 5.03], [7.22, 4.62, 9.84], [5.75, 4.91, 7.41], [0.7, 9.72, 3.37], [1.27, 5.03, 8.24], [0.45, 6.9, 3.54], [0.92, 9.47, 9.22], [3.32, 9.76, 7.99], [4.23, 1.91, 0.55], [1.17, 2.98, 6.02], [4.89, 10.85, 5.06], [4.58, 7.18, 8.43], [4.99, 8.34, 3.79], [7.83, 7.45, 10.29], [1.71, 2.68, 0.58], [5.76, 9.51, 9.47], [2.91, 7.21, 10.61], [5.59, 8.71, 6.71], [0.7, 8.33, 1.05], [4.7, 6.14, 5.54], [8.56, 9.46, 7.57], [10.39, 0.07, 0.36]], "O": [[10.09, 3.6, 7.42], [1.44, 10.84, 5.56], [3.0, 6.86, 3.24], [5.6, 1.12, 2.78], [10.79, 5.49, 5.81], [8.5, 1.89, 2.73], [7.78, 5.12, 2.62], [5.35, 2.72, 8.8], [7.0, 1.53, 0.43], [7.4, 0.93, 6.81], [7.23, 6.94, 7.02], [5.92, 3.47, 1.92], [0.15, 1.43, 3.71], [3.38, 10.51, 2.79], [9.61, 7.78, 5.4], [5.26, 5.71, 2.9], [3.13, 1.85, 4.02], [10.46, 3.5, 2.27], [0.4, 6.67, 10.0], [1.28, 7.76, 6.1], [5.41, 7.27, 0.22], [6.68, 9.27, 1.1], [4.5, 4.94, 9.92]], "Si": [[4.26, 0.66, 3.66], [4.51, 6.75, 3.95], [8.78, 0.1, 6.75], [6.51, 8.47, 10.57], [5.69, 1.91, 1.3], [10.35, 2.36, 6.3], [6.4, 4.51, 3.17], [1.7, 5.79, 3.08], [5.51, 6.64, 7.02], [2.78, 1.55, 10.7], [7.38, 8.58, 6.74], [4.77, 8.95, 8.23], [0.15, 6.99, 5.21], [1.42, 6.89, 0.39], [0.59, 4.41, 6.86], [0.2, 10.83, 4.48], [0.74, 9.85, 0.06], [0.57, 3.9, 0.95], [4.33, 6.6, 10.04], [2.36, 10.47, 9.18], [10.84, 8.4, 2.63], [9.79, 2.53, 3.47], [5.63, 9.31, 5.02], [10.73, 5.26, 9.28], [2.55, 3.24, 4.89], [5.84, 4.22, 8.99], [5.09, 4.41, 5.86], [8.91, 8.99, 4.44], [8.06, 6.0, 9.5]]}}, "density": {"method": "The volume that VASP's r²SCAN+rVV10 gave after the learned potential's quench.", "known_error": "It was 4% from the measured density (root mean square) in 45 oxide glasses and dense films.", "g_per_cm3": 2.97}, "thermal_conductivity": {"method": "Calculated by the harmonic theory of Allen and Feldman, in r²SCAN+rVV10 without spin, by our plane-wave PAW DFT code. That relaxed the cell's atoms again at its volume, to 0.003 eV/Å, and found its force constants by perturbation theory, at 500 eV and Γ. They were interpolated to 4×4×4 wavevectors, with the long-ranged forces of the Born charges. A mode's diffusivity sums its couplings to the others by the heat flux, and we gave that sum's delta function a Gaussian's standard deviation of 1.4 meV, which is four spacings of the lower half of the modes. The modes have Bose–Einstein statistics, and the structure is frozen at every temperature. Anharmonicity, the long free paths of sound waves, any electrons' heat and a film's interfaces are left out.", "known_error": "It usually reads low, and it failed its check on films. For about 55 bulk oxide glasses at room temperature, it gave a median 0.8 of the measured value, and 0.65 to 1.1 for eight in ten. About a quarter of those were measured as diffusivities, which we multiplied by our own heat capacities. For 19 oxide and nitride films the median was 0.8 too, but that range was 0.5 to 1.6, and it predicted the changes between one laboratory's films no better than assuming none. In–Zn and In–Ga–Zn oxides read 0.45 to 0.75, and no oxide of Hf or Zr could be checked. Other temperatures are nearly unchecked, and the cold values can be much lower still, as Si₃N₄'s was at 100 K.", "at_300_k_w_per_m_k": 0.984, "along_x_y_and_z_at_300_k_w_per_m_k": [0.956, 1.03, 0.964], "by_temperature_w_per_m_k": {"100 K": 0.457, "150 K": 0.663, "200 K": 0.807, "250 K": 0.91, "300 K": 0.984, "400 K": 1.08, "500 K": 1.14, "600 K": 1.18}}, "dielectric_response": {"method": "Perturbation theory in r²SCAN+rVV10 by our DFT code, on a shifted 2×2×2 mesh, with the ions' part from the harmonic modes at Γ. One soft mode can dominate that part in a cell.", "known_error": "These weren't themselves checked against measurements. In 356 oxide cells both constants were a median 2% above those of a method in VASP, whose static constant erred by about 25% against measured oxides. That one was 1.6 to 1.8 times too high for five of nine films with much La or Zr, and only 0.4 to 0.6 of the four highest measured constants, those of Nb₂O₅, SrTa₂O₆, LaLuO₃ and a bismuth borate.", "electronic_dielectric_constant": 3.58, "static_dielectric_constant": 10.2, "mean_born_charges_e": {"Ca": 2.39, "N": -2.37, "O": -2.03, "Si": 3.07}}, "run_times": ["r²SCAN+rVV10 relaxation, perturbation theory with a field and Allen–Feldman sums in our DFT code (102 atoms): 463 s on 16 vCPUs (AMD EPYC)."]}